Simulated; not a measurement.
{"formula": "SnSe", "space_group": "Pnma", "property": "the electronic and static permittivities, Born charges and optical vibrations at Γ", "method": {"name": "the dielectric response, starting from the crystal as relaxed in BLYP", "program": "our DFT code", "run_in": "BLYP", "as_run": ["Our DFT code calculated the response to a field and the vibrations at Γ by perturbation theory in BLYP, for the relaxed crystal."], "by_quantity": ["birefringence: BLYP, of the electrons alone, at long wavelengths; in size", "refractive index: BLYP, of the electrons alone, at long wavelengths"], "in_general": "Perturbation theory gives the electronic permittivity and, except in most magnets, the Born charges. Where it can't take the ground state's functional, another stands in. Harmonic vibrations give the ions' part. Against measurements, r²SCAN's electronic permittivity was typically 5% off (HSE06's 2%), at worst 31% high or 66% low, and the top frequency 3%. Across 120 crystals, r²SCAN's static permittivity was typically 4% off below 20, and 21% above. Our DFT code gives the electrons' response and force constants. A repeat uses VASP. Our own scripts take slopes where runs give only forces or Berry phases, impose symmetry and sum rules, find the modes, and apply Gonze and Lee's formulas.", "caveats": ["In our tests r²SCAN's ε∞ was 7% above measurement in GaAs, but 29% in Cu₂O, whose band edge has d states."]}, "notes": ["Our DFT code calculated the response to a field and the vibrations at Γ by perturbation theory in BLYP, for the relaxed crystal."], "caution": "Some of these results are doubtful; see the notes after them.", "structure": {"cell": {"a": 13.567, "b": 4.265, "c": 5.02}, "sites": [["Sn", "4c", 0.1417, 0.25, 0.1921], ["Se", "4c", 0.343, 0.25, 0.065]], "relaxed_in": "BLYP", "starting_structure": "a calculated one from the Materials Project"}, "values": {"electronic_permittivity": 8.53, "static_permittivity": 14.8, "refractive_index": 2.921, "birefringence": 0.735, "lowest_optical_vibration_at_Γ_in_cm⁻¹": 7, "highest_vibration_at_Γ_without_the_longitudinal_shift_in_cm⁻¹": 184, "highest_vibration_at_Γ_with_the_longitudinal_shift_in_cm⁻¹": 184}, "notes_on_the_results": {"notes": ["Electronic permittivity ε∞, with the ions held: 5.98 along a, 10.11 along b and 9.50 along c, with a mean of 8.53. Well below the gap and above the vibrations, the mean gives a refractive index of 2.921, and the birefringence is 0.735. Light that passes straight through the layers has indices of 3.082 and 3.180, which differ by 0.098. In BLYP, whose gaps are usually too narrow, the least direct gap is only 1.30 eV, so the index and the figures that follow from it may be too large. In our tests r²SCAN's ε∞ was 7% above measurement in GaAs, but 29% in Cu₂O, whose band edge has d states.", "Born charges in e, as means over directions: Sn +2.32 (principal values +1.25, +2.60 and +3.11), Se −2.32 (principal values −3.11, −2.73 and −1.12).", "Static permittivity, with the ions free and the cell held: 7.31 along a, 21.6 along b and 15.5 along c, with a mean of 14.8. For a field straight across the layers it is 7.31. Of the 6.27 that the ions add to the mean, 3.82 comes from the vibration at 110 cm⁻¹ (kinetic energy 60% Se and 40% Sn) and 1.23 from that at 139 cm⁻¹ (57% Se and 43% Sn). The lowest vibration that adds 0.1 or more is at 59 cm⁻¹ (58% Sn and 42% Se), and adds 0.48. The polar vibrations' mean frequency, weighted by what each adds and taken over inverse squares, is 105 cm⁻¹.", "Optical vibrations at Γ, without the longitudinal shift, run from 7 to 184 cm⁻¹, and number 21. The lowest one's kinetic energy is 60% Sn and 40% Se, and the highest one's 63% Se and 37% Sn. With the field that a long polar wave brings, the highest frequency in any direction is 184 cm⁻¹.", "The lowest frequency is too near zero to tell whether the crystal would distort, since for such a vibration a real one under 20 cm⁻¹ can't be told from an imaginary one."], "on_the_method": {"caveats": ["In BLYP, whose gaps are usually too narrow, the least direct gap is only 1.30 eV, so the index and the figures that follow from it may be too large.", "The lowest frequency is too near zero to tell whether the crystal would distort, since for such a vibration a real one under 20 cm⁻¹ can't be told from an imaginary one.", "Its layers, chains or molecules are all but unbound in this functional, so its volume probably depends on where the relaxation stopped."]}}, "run_times": {"this_calculation": ["Our DFT code, BLYP DFPT Γ-point phonons, permittivity and Born charges with their ground state (8 atoms, 80 k-points, 400-point k-mesh for the field's response in a reduced basis): 2.6 min on 16 vCPUs (Intel Xeon)."]}}